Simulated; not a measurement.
{"formula": "MgPd3H", "space_group": "Pm-3m", "property": "plasma frequency and Fermi velocity", "method": {"name": "r²SCAN", "program": "The DFT code and BoltzTraP2 26.3.1", "known_error": "In our tests on 28 metals, its plasma frequencies missed the measured ones by 13% in the median and were mostly too high, most of all in the magnets Fe and FeSn, at 1.7 and 2.6 times the measured."}, "notes": ["BoltzTraP2 interpolated the bands from 285 irreducible k-points. The sums over the Fermi surface are at 300 K, without spin–orbit coupling. The plasma frequency is Drude's, unscreened. All electrons are taken to have one mean free path λ, which isn't calculated. Correlations that make electrons heavier are left out."], "values": {"plasma_frequency_eV": 5.18, "rms_fermi_velocity_1e5_m_per_s": 4.3, "resistivity_times_mean_free_path_1e-16_ohm_m2": 9.76}, "structure": {"cell": {"a": 3.99}, "sites": [["Mg", "1a", 0, 0, 0], ["Pd", "3c", 0, 0.5, 0.5], ["H", "1b", 0.5, 0.5, 0.5]], "relaxed_in": "r²SCAN", "starting_structure": "a calculated one, made by putting other elements into a structure from the Materials Project or the Crystallography Open Database and relaxing it with the learned potential PET-OMat"}, "ground_state": {"method": "r²SCAN", "program": "dft", "energy_above_hull_meV_per_atom": 0, "magnetic_order": "none"}, "notes_on_the_results": {"notes": ["On their own k-mesh, these sums have 0.71 states per eV and atom at the Fermi level."]}, "run_times": {"this_property": ["r²SCAN single point with band energies, 5 runs (5 atoms, 686 k-points): from 5 s (bands at 55 k-points) to 24 s (bands at 285 k-points) on 4 vCPUs (Intel Xeon), summing to 69 s.", "BoltzTraP2, band interpolation and Boltzmann transport, 3 runs (5 atoms, 7 bands): from 11 s (285 irreducible k-points) to 14 s (140 irreducible k-points) on 4 vCPUs (AMD EPYC), summing to 39 s.", "Together these used 7.2 vCPU-minutes."]}}